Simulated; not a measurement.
{"formula": "BP", "crystal": "BP", "space_group": "F-43m", "property": "how much a point defect lowers the lattice thermal conductivity", "of": {"defect": "Ru on B's site", "site": "4a (0, 0, 0)", "charge": 1, "unpaired_electrons": 0, "guest's_distance_from_that_site_in_r²SCAN_Å": 0.0, "masses_amu": {"Ru": 101.1, "B": 10.8}, "1e20_per_cm3_as_percent_of_the_atoms": 0.12}, "series": ["Defects on B's site in BP, at a charge of +1, as scatterers of heat", "Ru on B's site in BP, at each charge, as a scatterer of heat", "Ru on B's site in different crystals, at a charge of +1, as a scatterer of heat"], "method": {"programs": "VASP 6.6.1 for the forces, phono3py 4.13 for three-phonon scattering and the Boltzmann equation, FourPhonon 1.3 for four-phonon scattering, and our own scripts for the sum over the three lowest branches, isotope scattering (by Tamura's formula), relaxations, force constants and T-matrix", "steps": ["The defect's spin and starting structure were taken from a separate search of ours in VASP, among several structures. By that search's energies in r²SCAN, set against HSE06's band edges, this is its stable charge for Fermi levels from 0 to 1.27 eV above the valence-band top, in a gap of 1.96 eV.", "It was relaxed in r²SCAN in supercells of 64 and 216 sites, and from r²SCAN's structure in HSE06 and in PBEsol in 64, each at that method's own lattice constants, in a uniform background charge. Since one k-point can distort a defect in the small supercell, r²SCAN relaxed it there with 4 symmetric ones, and the force that one alone then leaves was taken out of the other two methods' relaxations. Its distances and stretching constants are given for the large supercell in r²SCAN, and for the small one in the other two.", "In each of those, force constants were calculated for the guest and its first neighbours, and for any far-moved or spin-bearing atoms and their neighbours, by moves of ±0.02 Å, with symmetry used for equivalent atoms. In r²SCAN's small supercell that was done for the nearest 17 atoms, out to about the second neighbours, and every method takes the outer ones' part from there. HSE06 and PBEsol take the change from the small supercell to the large one from r²SCAN. Further out, to about 9 Å, the change in the force constants comes from the defect's strain and the pure crystal's third-order constants.", "Each phonon's rate of scattering is the T-matrix's, which holds to all orders for one defect in an endless crystal (after Mingo and others, 2010). It's averaged over the defect's orientations, multiplied by the concentration, and added to the phonon's other rates. A rate that is given for a frequency is a weighted mean over the phonons within about 12% of it, each scaled to it as the fourth power (or within about 20% and as the square, for the pure crystal's). So near a sharp resonance it can be far from the rate at that very frequency. Mass and bonds interfere, so their separate parts don't add up to the whole. A resonance here is a frequency at which one scattering channel's phase shift rises through an odd multiple of π/2, where that channel scatters as strongly as it can. It may be sharp or very broad, and is counted only if the shift goes on by at least 0.1π before it falls back. The shifts are found with the crystal's spectrum smoothed over about 0.2% of its highest frequency, so a resonance that needs a sharper feature of that spectrum, such as a flat band's edge, isn't counted. In 200 tests on coarser grids of frequencies and wavevectors, 96% gave the same result within 3%. In the others the lowest resonance moved by up to 60%, or was found on only one grid.", "The pure crystal was relaxed in each method, at 0 K and with no thermal expansion. HSE06's was relaxed in r²SCAN with the hybrid's change in the forces and stress added, as found in a supercell of 64 atoms.", "Its harmonic force constants come from moving each atom by ±0.02 Å, in r²SCAN in a supercell of 216 atoms. HSE06's and PBEsol's are those, plus the method's own difference from r²SCAN in 64 atoms. Each supercell has one k-point, away from Γ, and a cutoff of 420 eV. The dipoles' long-range part has VASP's Born charges in PBEsol, and the electronic permittivity in r²SCAN from our DFT code.", "Its third- and fourth-order constants were fitted to the forces in small, randomly shaken supercells, in r²SCAN and in PBEsol. HSE06 has no fit of its own. It takes r²SCAN's, with the third order multiplied by 1.04, the ratio of the two methods' cubic forces in one shaken supercell.", "The conductivity is the lattice's alone, with three-phonon, four-phonon and natural isotope scattering, and is a mean over directions unless one is named. Relaxation times were summed over a mesh of 29,791 wavevectors, except in the three lowest branches, which our own script summed over 6,000 distinct ones that crowd towards Γ. There the three- and four-phonon rates are interpolated, with the three-phonon ones near Γ calculated on meshes two and four times as fine. For longer waves than were calculated, both are taken to fall as the square of the frequency. What the full solution of the Boltzmann equation adds to the relaxation times' result was taken from a mesh of 9,261 wavevectors, and the tunnelling between branches was added."], "known_error": "This method missed our pass mark against measurements at 300 K. For 11 impurities that give few free carriers, r²SCAN's added thermal resistivity is typically off by a factor of 1.6, either way, where the mark was 1.5. The worst three are off by 2.5 to 3, and the conductivity itself typically by 22%. Of 21 pairs of their samples that differ clearly, 15 are in the right order. A twelfth impurity gave no result. It's much worse for dopants that give free carriers. For five in Si, 3C-SiC and GaN, the measured added resistivity is typically four times r²SCAN's, and can be far more, probably because the carriers' own scattering is left out. So these values aren't those of a crystal with that many free carriers. The change in the force constants is cut off beyond the nearest atoms, in every method alike. Against r²SCAN's own forces for a frozen sound wave, on ten dopants, that put the bonds' part of the scattering off by about 10% in the middle of the acoustic band, and by a typical factor of 1.5 (2.7 at worst) at the lowest frequencies tested, either way. Against published calculations of 12 defects, r²SCAN's added resistivity is within 40% for nine. For three shallow dopants it's about two to four times smaller than theirs, which we haven't explained."}, "results": {"r²SCAN": {"mean_conductivity_at_300_K_without_free_carriers_W_per_m_K": {"pure": 452, "1e17 per cm³": 445, "1e18 per cm³": 408, "1e19 per cm³": 302, "1e20 per cm³": 143, "1e21 per cm³": 45.0}, "defects_per_cm3_that_lower_it_by": {"a tenth": 1e+18, "half": 3e+19}, "with_1e20_defects_per_cm3": {"fall_at_300_K_percent": 68, "added_thermal_resistivity_at_300_K_m_K_per_kW": 4.8, "conductivity_at_300_K_with_part_of_the_scattering_W_per_m_K": {"the change of mass alone": 140, "the change of the bonds alone": 269}, "other_conductivities_W_per_m_K": {"at 200 K": {"pure": 903, "with_defects": 213}, "at 400 K": {"pure": 297, "with_defects": 111}, "at 600 K": {"pure": 177, "with_defects": 80.7}, "with boundaries that limit free paths to 20 nm, at 300 K": {"pure": 34.1, "with_defects": 26.9}, "with boundaries that limit free paths to 100 nm, at 300 K": {"pure": 105, "with_defects": 58.5}, "with boundaries that limit free paths to 1000 nm, at 300 K": {"pure": 272, "with_defects": 92.2}}, "below_which_half_of_the_heat_is_carried_by_relaxation_times_at_300_K": {"frequency_THz": {"pure": 5.7}, "free_path_nm": {"pure": 540}}, "mean_scattering_rates_of_phonons_at_300_K_per_ns": {"1.5 THz": {"by_the_defects": 0.4, "by_their_mass_alone": 0.34, "by_their_bonds_alone": 0.026, "in_the_pure_crystal": 2.3}, "2 THz": {"by_the_defects": 1.6, "by_their_mass_alone": 1.3, "by_their_bonds_alone": 0.083, "in_the_pure_crystal": 4.8}, "3 THz": {"by_the_defects": 24, "by_their_mass_alone": 11, "by_their_bonds_alone": 0.44, "in_the_pure_crystal": 7.2}, "4 THz": {"by_the_defects": 630, "by_their_mass_alone": 110, "by_their_bonds_alone": 1.6, "in_the_pure_crystal": 6.8}, "6 THz": {"by_the_defects": 63, "by_their_mass_alone": 170, "by_their_bonds_alone": 42, "in_the_pure_crystal": 15}, "8 THz": {"by_the_defects": 110, "by_their_mass_alone": 79, "by_their_bonds_alone": 120, "in_the_pure_crystal": 36}}}, "lowest_resonance": {"frequency_THz": 4.0}, "the_guest's_neighbours": [{"to": "4 P", "distance_Å": 2.18, "stretching_constant_eV_per_Å2": 17.0}], "B's_neighbours_in_the_pure_crystal": [{"to": "4 P", "distance_Å": 1.96, "stretching_constant_eV_per_Å2": 9.3}], "principal_stiffnesses_against_moving_that_atom_alone_eV_per_Å2": {"Ru": [27.1, 27.1, 27.1], "B in the pure crystal": [19.9, 19.9, 19.9]}}, "HSE06": {"mean_conductivity_at_300_K_without_free_carriers_W_per_m_K": {"pure": 513, "1e17 per cm³": 506, "1e18 per cm³": 467, "1e19 per cm³": 344, "1e20 per cm³": 155, "1e21 per cm³": 48.5}, "defects_per_cm3_that_lower_it_by": {"a tenth": 1.2e+18, "half": 2.9e+19}, "with_1e20_defects_per_cm3": {"fall_at_300_K_percent": 70, "added_thermal_resistivity_at_300_K_m_K_per_kW": 4.5, "conductivity_at_300_K_with_part_of_the_scattering_W_per_m_K": {"the change of mass alone": 152, "the change of the bonds alone": 284}, "other_conductivities_W_per_m_K": {"at 200 K": {"pure": 1010, "with_defects": 228}, "at 400 K": {"pure": 339, "with_defects": 122}, "at 600 K": {"pure": 202, "with_defects": 89.8}, "with boundaries that limit free paths to 20 nm, at 300 K": {"pure": 35.3, "with_defects": 27.8}, "with boundaries that limit free paths to 100 nm, at 300 K": {"pure": 112, "with_defects": 61.6}, "with boundaries that limit free paths to 1000 nm, at 300 K": {"pure": 305, "with_defects": 98.8}}, "below_which_half_of_the_heat_is_carried_by_relaxation_times_at_300_K": {"frequency_THz": {"pure": 5.9}, "free_path_nm": {"pure": 550}}, "mean_scattering_rates_of_phonons_at_300_K_per_ns": {"1.5 THz": {"by_the_defects": 0.4, "by_their_mass_alone": 0.33, "by_their_bonds_alone": 0.028, "in_the_pure_crystal": 2.2}, "2 THz": {"by_the_defects": 1.7, "by_their_mass_alone": 1.2, "by_their_bonds_alone": 0.091, "in_the_pure_crystal": 4.2}, "3 THz": {"by_the_defects": 27, "by_their_mass_alone": 11, "by_their_bonds_alone": 0.48, "in_the_pure_crystal": 6.2}, "4 THz": {"by_the_defects": 660, "by_their_mass_alone": 100, "by_their_bonds_alone": 1.7, "in_the_pure_crystal": 6.6}, "6 THz": {"by_the_defects": 59, "by_their_mass_alone": 170, "by_their_bonds_alone": 58, "in_the_pure_crystal": 12}, "8 THz": {"by_the_defects": 110, "by_their_mass_alone": 80, "by_their_bonds_alone": 120, "in_the_pure_crystal": 32}}}, "lowest_resonance": {"frequency_THz": 3.9}, "the_guest's_neighbours": [{"to": "4 P", "distance_Å": 2.17, "stretching_constant_eV_per_Å2": 17.7}], "B's_neighbours_in_the_pure_crystal": [{"to": "4 P", "distance_Å": 1.96, "stretching_constant_eV_per_Å2": 10.1}], "principal_stiffnesses_against_moving_that_atom_alone_eV_per_Å2": {"Ru": [27.0, 27.0, 27.0], "B in the pure crystal": [21.0, 21.0, 21.0]}}, "PBEsol": {"mean_conductivity_at_300_K_without_free_carriers_W_per_m_K": {"pure": 475, "1e17 per cm³": 468, "1e18 per cm³": 431, "1e19 per cm³": 319, "1e20 per cm³": 146, "1e21 per cm³": 46.4}, "defects_per_cm3_that_lower_it_by": {"a tenth": 1.1e+18, "half": 2.9e+19}, "with_1e20_defects_per_cm3": {"fall_at_300_K_percent": 69, "added_thermal_resistivity_at_300_K_m_K_per_kW": 4.7, "conductivity_at_300_K_with_part_of_the_scattering_W_per_m_K": {"the change of mass alone": 143, "the change of the bonds alone": 266}, "other_conductivities_W_per_m_K": {"at 200 K": {"pure": 938, "with_defects": 218}, "at 400 K": {"pure": 314, "with_defects": 115}, "at 600 K": {"pure": 187, "with_defects": 83.5}, "with boundaries that limit free paths to 20 nm, at 300 K": {"pure": 33.5, "with_defects": 26.5}, "with boundaries that limit free paths to 100 nm, at 300 K": {"pure": 104, "with_defects": 58.4}, "with boundaries that limit free paths to 1000 nm, at 300 K": {"pure": 280, "with_defects": 93.5}}, "below_which_half_of_the_heat_is_carried_by_relaxation_times_at_300_K": {"frequency_THz": {"pure": 5.5}, "free_path_nm": {"pure": 600}}, "mean_scattering_rates_of_phonons_at_300_K_per_ns": {"1.5 THz": {"by_the_defects": 0.47, "by_their_mass_alone": 0.39, "by_their_bonds_alone": 0.033, "in_the_pure_crystal": 2.5}, "2 THz": {"by_the_defects": 2.0, "by_their_mass_alone": 1.5, "by_their_bonds_alone": 0.1, "in_the_pure_crystal": 4.5}, "3 THz": {"by_the_defects": 43, "by_their_mass_alone": 14, "by_their_bonds_alone": 0.56, "in_the_pure_crystal": 5.9}, "4 THz": {"by_the_defects": 490, "by_their_mass_alone": 160, "by_their_bonds_alone": 2.0, "in_the_pure_crystal": 6.4}, "6 THz": {"by_the_defects": 60, "by_their_mass_alone": 120, "by_their_bonds_alone": 110, "in_the_pure_crystal": 13}, "8 THz": {"by_the_defects": 100, "by_their_mass_alone": 72, "by_their_bonds_alone": 110, "in_the_pure_crystal": 41}}}, "lowest_resonance": {"frequency_THz": 3.7}, "the_guest's_neighbours": [{"to": "4 P", "distance_Å": 2.18, "stretching_constant_eV_per_Å2": 17.1}], "B's_neighbours_in_the_pure_crystal": [{"to": "4 P", "distance_Å": 1.96, "stretching_constant_eV_per_Å2": 9.5}], "principal_stiffnesses_against_moving_that_atom_alone_eV_per_Å2": {"Ru": [26.2, 26.2, 26.2], "B in the pure crystal": [19.6, 19.6, 19.6]}}}, "agreement": "At 300 K, 1e20 of these defects per cm³ lower the mean conductivity by 68% in r²SCAN, 70% in HSE06 and 69% in PBEsol. So the methods agree closely on the added resistivity, whose largest value is 1.07 times the smallest. Beside that of the B that it replaces, the guest's mean stiffness is 36% higher in r²SCAN, 29% higher in HSE06 and 33% higher in PBEsol. In every method the change of mass alone scatters more than that of the bonds. The lowest resonance is at 4.0 THz in r²SCAN, 3.9 THz in HSE06 and 3.7 THz in PBEsol.", "structure": {"host": {"cell_in_Å": {"r²SCAN": {"a": 4.532}, "HSE06": {"a": 4.516}, "PBEsol": {"a": 4.521}}, "sites_in_r²SCAN": [["B", "4a", 0.0, 0.0, 0.0], ["P", "4c", 0.25, 0.25, 0.25]], "starting_structure": "a measured one from the Crystallography Open Database"}, "the_guest's_place_in_r²SCAN_as_fractions_of_the_cell": [0.0, 0.0, 0.0], "nearby_atoms_in_r²SCAN_in_Å_from_the_guest_with_x_along_a_and_y_in_the_plane_of_a_and_b": [["Ru", 0.0, 0.0, 0.0], ["P", 1.26, 1.26, 1.26], ["P", -1.26, -1.26, 1.26], ["P", -1.26, 1.26, -1.26], ["P", 1.26, -1.26, -1.26], ["B", 2.3, 2.3, -0.01], ["B", -2.3, -2.3, -0.01], ["B", -2.3, -0.01, -2.3], ["B", 0.01, 2.3, -2.3], ["B", 2.3, -0.01, 2.3], ["B", 0.01, -2.3, 2.3], ["B", 2.3, -2.3, 0.01], ["B", -0.01, -2.3, -2.3], ["B", 2.3, 0.01, -2.3], ["B", -2.3, 2.3, 0.01], ["B", -2.3, 0.01, 2.3], ["B", -0.01, 2.3, 2.3]]}, "notes": {"on all the methods": ["These values are for this defect alone, spread at random, with no clusters or precipitates. The higher concentrations may be far more than the crystal can dissolve.", "A charged defect comes with free carriers or with other defects that balance its charge, and their own scattering is left out, as is any heat that carriers conduct. For a shallow dopant, the free carriers can scatter more than the dopant does.", "Spin–orbit coupling is left out.", "In r²SCAN, the added resistivity at 1e20 per cm³ changes by 0.33% without the finest mesh of wavevectors, by relaxation times, and by 2.1% if the second neighbours' own force constants come from the strain alone.", "In the small supercell, one k-point leaves a force of up to 0.23 eV/Å in r²SCAN on the structure that was relaxed with several. So the defect feels its periodic images strongly there, and the other methods' differences from r²SCAN are less sure.", "The pure crystal's own force constants and scattering rates were calculated once beforehand, in 77 core-hours, which the runs below leave out.", "VASP prints its BRMIX warning once in a charged cell's first, rough run, since that starts from neutral atoms' density. That one is harmless."], "on r²SCAN": ["Left free, it lost some of the symmetry of r²SCAN's structure in the small supercell, but gained only 2 meV by that. The single k-point lacks that symmetry too and is the likely cause, so it was relaxed again with the symmetry held, and that is the structure used."]}, "run_times": ["r²SCAN relaxation in VASP (64 atoms): 160 s on 32 vCPUs (AMD EPYC).", "r²SCAN relaxation in VASP, 3 runs (64 to 216 atoms): 38 to 636 s each on 16 vCPUs (AMD EPYC, Intel Xeon).", "r²SCAN force constants in VASP, 3 runs (64 to 216 atoms): 378 to 1,123 s each on 16 vCPUs (AMD EPYC, Intel Xeon).", "the change in the force constants, and the supercell's stability, 4 runs: 1 to 2 s each on 4 vCPUs (AMD EPYC, Intel Xeon).", "the change in the force constants, matched between the supercells, 3 runs: 1 to 2 s each on 4 vCPUs (Intel Xeon).", "the T-matrix, and the Boltzmann equation in phono3py, 3 runs: 255 to 478 s each on 16 vCPUs (AMD EPYC, Intel Xeon).", "the scattering's phase shifts, for any resonances, 3 runs: 83 to 106 s each on 16 vCPUs (AMD EPYC, Intel Xeon).", "HSE06 relaxation in VASP (64 atoms): 133 s on 16 vCPUs (Intel Xeon).", "HSE06 force constants in VASP (64 atoms): 500 s on 16 vCPUs (Intel Xeon).", "PBEsol relaxation in VASP (64 atoms): 41 s on 16 vCPUs (Intel Xeon).", "PBEsol force constants in VASP (64 atoms): 132 s on 16 vCPUs (AMD EPYC)."]}